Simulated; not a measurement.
{"formula": "SrAuZn", "space_group": "P-6m2", "property": "electric field gradients and quadrupole couplings", "method": {"name": "r²SCAN", "program": "dft", "known_error": "These runs use's own PAW data, which differ from the ground state's."}, "notes": ["The gradients are for atoms at rest. Vzz is the tensor's principal value of largest size. A coupling is the size of eQVzz/h, for the isotope's tabulated quadrupole moment Q (Stone, IAEA, INDC(NDS)-0833, 2021).", "Spin–orbit coupling is left out, which can move the gradients at and beside Au. In our tests it moved some heavy elements' by next to nothing, and Bi's in Bi₂Se₃ by over half."], "caution": "Some of these results are doubtful; see the notes after them.", "structure": {"cell": {"a": 4.524, "c": 4.25}, "sites": [["Sr", "1a", 0, 0, 0], ["Au", "1d", "1/3", "2/3", 0.5], ["Zn", "1f", "2/3", "1/3", 0.5]], "relaxed_in": "r²SCAN", "starting_structure": "a calculated one from the Alexandria database"}, "values": {"sites": {"Sr": {"Vzz_1e21_V_per_m2": -3.48, "asymmetry": 0.0, "isotope": "87Sr", "quadrupole_coupling_size_MHz": 25.7, "highest_NQR_line_MHz": 4.28}, "Au": {"Vzz_1e21_V_per_m2": 25.6, "asymmetry": 0.0, "Vzz_axis": "along c", "isotope": "197Au", "quadrupole_coupling_size_MHz": 339, "highest_NQR_line_MHz": 169}, "Zn": {"Vzz_1e21_V_per_m2": 7.89, "asymmetry": 0.0, "isotope": "67Zn", "quadrupole_coupling_size_MHz": 23.3, "highest_NQR_line_MHz": 6.98}}}, "ground_state": {"method": "r²SCAN", "program": "dft", "energy_above_hull_meV_per_atom": 0, "magnetic_order": "none"}, "notes_on_the_results": {"notes": ["By Löwdin's projections in the DFT code, Au's d orbitals hold 9.74 electrons, and dxy + dx²−y² − (dxz + dyz)/2 − dz² is −0.02, with z along the axis of Vzz. These counts move charge from anions to cations, so they compare only between sites with like neighbours, and to about 0.03 electron. A positive imbalance makes Vzz more positive, but uneven p orbitals, which aren't counted, often outweigh it.", "The gradient at Au is less sure than the known error says. Those of linear gold(I) were 11 to 38% too small, and those of square-planar gold(III) up to 1.9 mm/s off, most of all where the measured one is near zero.", "At Sr and Zn, a coarser mesh of k-points may change the gradient by up to a quarter, or by 0.04 × 10²¹ V/m² where it is small.", "The remaining notes are on the crystal's structure and ground state.", "Learned potentials relaxed some other structures of this formula and put them higher, and DFT didn't calculate them, so one may still be lower."]}, "run_times": {"this_property": ["r²SCAN single point with electric field gradients (3 atoms, 16,250 k-points): 51 s on 4 vCPUs (Intel Xeon).", "r²SCAN single point with electric field gradients on a coarser k-mesh as a check (3 atoms, 6,156 k-points): 25 s on 4 vCPUs (Intel Xeon).", "r²SCAN single point (3 atoms, 3,600 k-points): 24 s on 4 vCPUs (Intel Xeon).", "Together these used 6.7 vCPU-minutes."]}}